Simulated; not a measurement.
{"property": "XPS core-level shifts at a defect", "host": "α-Al₂O₃", "formula": "Al2O3", "space_group": "R-3c", "defect": "Ta on a site of Al", "symbol": "Ta_Al(+2)", "charge": 2, "series": ["Core-level shifts of the host's atoms around a guest on a site of Al in α-Al₂O₃"], "method": "Every value is calculated by DFT, and not measured, in the plane-wave PAW program VASP 6.6.1. The cell has 190 sites, on a lattice from r²SCAN in our DFT code, with one mean-value k-point, a cutoff of 410 eV and the PAW files Al_GW, O and Ta_pv. The start is the lowest state of this charge in an earlier search of many sites, shapes and spins, in r²SCAN and HSE06. Its relaxation is in the meta-GGA r²SCAN, as a closed shell. That state's bonds, charges and core levels are used to choose at most three atoms, within 5.5 Å of the defect. On that structure, r²SCAN, the screened hybrid HSE06 and the GGA PBEsol give each one's binding energy as the difference of two total energies (ΔSCF), without and with a whole core hole. Its electron leaves the cell, the valence electrons relax, and the atoms and the other core electrons are held. The hole has no spin, and there is no spin–orbit coupling. Such an energy holds a constant of the PAW file, so only its shift is given, from a reference in the same supercell. Our own code aligns each cell with the perfect one by its far atoms' core levels, and takes out the potential of a charged defect's images, as Kumagai and Oba's point charges (Phys. Rev. B 89, 195205) in the crystal's calculated static permittivity. Bader charges are from critic2, with the smooth valence density summed in the whole density's basins, so they can differ from all-electron ones. The warm-ups start from neutral atoms' density, which in a charged cell draws a harmless warning from VASP's mixer (BRMIX).", "definitions": "A positive shift is to a higher binding energy. It's that between two peaks of one sample, with one Fermi level, in the limit of few defects. A defect that moves the Fermi level also moves all the peaks together, which isn't counted. A charged defect's own potential is counted, with no screening by free carriers or by a nearby defect of the other sign. The initial-state part is from the Kohn–Sham core level in the ground state, and the screening part is the rest, which is negative where the electrons screen the hole better than at the reference. The final state is the one that an SCF with a closed shell reached, and there are no satellites, widths or intensities. Few atoms lie beside a dilute defect, so a shift doesn't show that its peak could be seen. A small v is a vacancy.", "lab_check": "This method missed its lab check, whose mark was a mean miss of 25%. On 36 shifts of a host's atom with one or two known bonds changed, r²SCAN's mean miss was 0.63 eV, or 56% of the measured shifts' mean size (59% in HSE06 and 52% in PBEsol). Of the 34 that were measured at 0.3 eV or more, it gave 33 the right sign and 1 almost no shift, but it gave the smaller shift of Si–H in silicon the wrong sign. All are lines of O, C, Si, Ge or As, so no metal's line was checked, and none was measured at a lone defect in a bulk crystal. They are of the same bond at a surface, at an interface or in a film, where its strain, screening and charge differ. Our shift was too large in 13 of the 14 where our defect was charged (mostly O–H), and too small in 15 of the 22 where it was neutral. On 6 shifts between two forms of a guest, mostly in heavily doped or implanted samples, r²SCAN's mean miss was 2.55 eV (89%), with every sign right. Most of that miss is from two shifts in SiO₂ between forms of opposite charge, which it made about 2.5 times too large.", "known_error": "In our tests in r²SCAN, a cell about twice as large moved 35 shifts at 16 charged defects by a mean 0.02 eV (1.5% of their mean size) and at most 0.08, and 12 shifts at 6 neutral ones by a mean 0.04 eV (6%) and at most 0.15, at a deep defect in silicon. A cutoff of 600 eV with harder PAW files for the light elements moved 20 shifts by a mean 0.01 eV (0.7%). Like atoms' core levels in the perfect cells differ by up to 0.04 eV, and mostly by under 0.01, so a shift of under 0.1 eV means little. Searching 47 defects again, with three times the random moves, found a state that was over 0.1 eV lower at 5 of their 154 stable charges (3%), all in oxides.", "notes": ["Ta's own line isn't given, as this defect is the reference for Ta's other forms in this crystal.", "In our tests on a few gas molecules, the frozen core of this PAW file for Al put two Al 2p shifts a mean 0.15 eV (12%) off all-electron ΔSCF's in PySCF."], "lines": [{"line": "O 1s", "atom": "O3", "which": "the O whose bonds the defect changes most, or one of several such, which is on or near a site of its own, 1.9 Å from the nearest part of the defect", "neighbours_in_r²SCAN": "3 Al at 1.89 to 2.08 Å and 1 Ta at 1.91 Å", "Bader_charge_in_r²SCAN_e": -1.45, "against": "the line of O in the perfect crystal", "shift_eV": {"r²SCAN": 1.54, "HSE06": 1.58, "PBEsol": 1.48}, "agreement_between_methods": "The three methods agree on the sign. They span 0.10 eV, or 7% of their mean size.", "parts_in_r²SCAN_eV": {"initial_state": 2.06, "screening": -0.52}, "alignment_and_images_included_in_r²SCAN_eV": 0.7, "reference_sites_in_r²SCAN": [{"neighbours": "4 Al at 1.86 to 1.97 Å", "Bader_charge_e": -1.67}]}, {"line": "Al 2p", "atom": "Al8", "which": "of the Al at and around the defect, the one with the largest initial-state shift, which is on or near a site of its own, 2.8 Å from the nearest part of the defect", "neighbours_in_r²SCAN": "6 O at 1.81 to 2.07 Å", "Bader_charge_in_r²SCAN_e": 2.5, "against": "the line of Al in the perfect crystal", "shift_eV": {"r²SCAN": 1.09, "HSE06": 1.11, "PBEsol": 1.06}, "agreement_between_methods": "The three methods agree on the sign. They span 0.05 eV, or 5% of their mean size.", "parts_in_r²SCAN_eV": {"initial_state": 1.12, "screening": -0.03}, "alignment_and_images_included_in_r²SCAN_eV": 0.68, "reference_sites_in_r²SCAN": [{"neighbours": "6 O at 1.86 to 1.97 Å", "Bader_charge_e": 2.51}]}], "structure_in_r²SCAN": {"shape": "One Ta lies on a 6-fold site of Al, with 6 O at 1.91 to 2.04 Å.", "largest_force_eV_per_Å": 0.02, "triplet_above_the_closed_shell_at_this_structure_and_k_point_eV": 5.02, "nearest_and_most_shifted_atoms": {"columns": "atom, x, y and z (Å from the defect's middle), Bader charge (e), and initial-state shift (eV; Al 2p and O 1s) from its own site in the perfect crystal, or for one of the defect's own atoms from its reference", "rows": ["Ta1 0.000 0.000 0.000 +2.93 –", "O2 1.716 -0.076 0.828 -1.45 +2.06", "O3 -0.792 1.524 0.827 -1.45 +2.06", "O4 -0.924 -1.448 0.827 -1.45 +2.06", "O5 -1.491 -0.036 -1.389 -1.53 +1.66", "O6 0.714 1.310 -1.389 -1.53 +1.66", "O7 0.778 -1.273 -1.389 -1.53 +1.66", "Al8 0.000 0.000 -2.829 +2.50 +1.12", "Al9 0.006 2.875 -0.545 +2.51 +0.99", "Al10 2.487 -1.442 -0.545 +2.51 +0.99", "Al11 -2.492 -1.433 -0.545 +2.51 +0.99", "O12 -3.093 -0.127 0.795 -1.67 +0.87", "O13 1.437 2.742 0.795 -1.67 +0.87", "O14 1.657 -2.615 0.795 -1.67 +0.87", "Al15 -2.464 1.383 1.704 +2.51 +0.80", "Al16 0.035 -2.825 1.704 +2.51 +0.80"]}, "primitive_cell_Å": ["-4.7596 0.0000 0.0000", "2.3798 -4.1219 0.0000", "-2.3798 1.3740 4.3321"], "supercell_matrix": [[-2, -3, -1], [0, 2, -1], [3, 0, -1]], "nearest_image_Å": 12.7}, "run_times": ["r²SCAN relaxation in VASP, with core levels and a triplet's single point (190 atoms): 561 s on 16 vCPUs (AMD EPYC).", "r²SCAN relaxation of the perfect cell in VASP, with core levels and Bader charges (190 atoms): 284 s on 16 vCPUs (AMD EPYC).", "r²SCAN single point in VASP, and its Bader charges in critic2, 2 runs (190 atoms): 226 to 295 s each on 16 vCPUs (AMD EPYC, Intel Xeon).", "r²SCAN single points without a core hole and with each, in VASP, from a semilocal warm-up, 3 runs (190 atoms): 305 to 428 s each on 16 vCPUs (AMD EPYC).", "HSE06 single point without a core hole, in VASP, from a semilocal warm-up, 2 runs (190 atoms): 880 to 979 s each on 16 vCPUs (AMD EPYC).", "HSE06 single point with a core hole, in VASP, from a semilocal warm-up, 4 runs (190 atoms): 987 to 1,644 s each on 16 vCPUs (AMD EPYC, Intel Xeon).", "PBEsol single points without a core hole and with each, in VASP, from a semilocal warm-up, 3 runs (190 atoms): 177 to 247 s each on 16 vCPUs (AMD EPYC).", "PBEsol single point without a core hole, in VASP, from a semilocal warm-up (190 atoms): 63 s on 16 vCPUs (Intel Xeon)."]}